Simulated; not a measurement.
{"formula": "Na2ZnMnO4", "space_group": "P2/m", "property": "refractive index and optical absorption", "method": {"name": "r²SCAN+U by independent particles, moved to HSE06's gap, without excitons, local fields, phonons or spin–orbit coupling", "program": "dft", "known_error": "We have no test on magnets, and in our tests on 54 other crystals with direct gaps over 1.2 eV, it missed the refractive index measured below the gap by 3% on average."}, "notes": ["In a magnet one shift for all transitions is crude, and those within an ion's own shell, which colour many such crystals, are missing.", "The onsets share the error of HSE06's gap. In our tests on 44 magnetic insulators of 3d metals, HSE06 missed the measured gap, mostly an edge of absorption, by 0.7 eV on average, and was usually too wide.", "The remaining notes are on the crystal's structure and ground state.", "In our tests on oxides, the gap in r²SCAN with a U missed measured ones by 0.5 eV on average, and was about as often too wide as too narrow.", "r²SCAN+U can choose the wrong magnetic order, or give one to a crystal that really has none."], "values": {"refractive_index_at_long_wavelengths": 2.08, "electronic_permittivity": 4.33, "refractive_index_at_589_nm": 2.18, "refractive_index_at_589_nm_by_polarisation": {"at 34° from c": 2.0, "along b": 2.23, "at 15° from a": 2.29}, "birefringence_at_long_wavelengths": 0.24, "birefringence_at_589_nm": 0.295, "abbe_number": null, "onset_of_direct_absorption_at_1_per_μm_eV": 2.99, "onset_above_band_gap_eV": 0.77, "onset_of_direct_absorption_at_10_per_μm_eV": 3.98, "direct_absorption_at_589_nm_per_μm": 0, "efficiency_of_an_ideal_solar_cell_0.5_μm_thick_by_direct_absorption_percent": 3.4}, "structure": {"cell": {"a": 5.282, "b": 2.959, "c": 5.562, "beta": 108.98}, "sites": [["Na", "1a", 0, 0, 0], ["Na", "1e", 0.5, 0.5, 0], ["Zn", "1f", 0, 0.5, 0.5], ["Mn", "1g", 0.5, 0, 0.5], ["O", "2m", 0.2593, 0, 0.6949], ["O", "2n", 0.2923, 0.5, 0.2989]], "relaxed_in": "r²SCAN+U (U = 1.7 eV on Mn)", "starting_structure": "a calculated one from the Alexandria database"}, "ground_state": {"method": "r²SCAN+U", "program": "dft", "energy_above_hull_meV_per_atom": 26, "magnetic_order": "antiferromagnetic"}, "notes_on_the_results": {"notes": ["Every transition is moved up by 1.25 eV, which makes the least direct gap 2.72 eV, as in HSE06. The band gap in HSE06 is 2.22 eV, and without phonons nothing is absorbed between the two.", "The transition across r²SCAN+U's least direct gap is forbidden or nearly so: its Kane energy 2|p|²/m is under 0.01 eV. The first transition at that point whose mean Kane energy is 1 eV or more lies 2.47 eV higher.", "Some polarisation reaches 1 per μm at 2.96 eV, and at 3.48 eV all of them do, a spread of 0.53 eV. The first polarisation lies along b and the last nearly perpendicular to the ab plane, 90° apart. In between, the strongest absorption falls back to 1.6 per μm, at 3.37 eV.", "Up to 10 eV, the mean ε₂, smoothed by 0.1 eV, has peaks of 4.3 at 4.5 eV, 7.0 at 5.3 eV and 4.0 at 7.3 eV.", "The mean index rises by 0.0829 from 656 to 486 nm, for an Abbe number of 14.2, which doesn't count, since the crystal absorbs at or near those wavelengths.", "Sunlight (AM1.5G) offers 10.3 mA/cm² above the band gap of 2.22 eV, of which a film 500 nm thick on a mirror, with no reflection at its front, absorbs 2.0 by direct transitions. With only the radiative loss of a perfect absorber with that gap, a film's efficiency would be 3.4%. With so indirect a gap a real film also absorbs with a phonon's help, as silicon does, and could be far more efficient."]}, "run_times": {"this_property": ["HSE06 single point with band energies (16 atoms, 48 k-points, bands at 8 k-points, spin-polarised): 35 s on 16 vCPUs (Intel Xeon).", "r²SCAN+U single point with independent-particle optics (16 atoms, 240 k-points, 119 bands, k·p interpolation between the k-points, spin-polarised): 62 s on 16 vCPUs (Intel Xeon).", "r²SCAN+U single point with independent-particle optics (16 atoms, 240 k-points, 1 k-point for the optics, 30 empty bands, spin-polarised): 39 s on 16 vCPUs (Intel Xeon).", "Together these used 36 vCPU-minutes."]}}